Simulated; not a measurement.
{"formula": "Ti3O5", "space_group": "C2/c", "property": "infrared spectrum", "method": {"name": "PBEsol+U (U = 4 eV on Ti), from the harmonic vibrations at Γ and the Born charges", "program": "dft", "known_error": "In our tests of r²SCAN on 200 measured infrared and Raman lines of 41 crystals, half of the frequencies were within 1.6% and nine in ten within 7%, soft ones worst, but no intensity was compared with a measurement; none of those tests was in PBEsol+U."}, "notes": ["By symmetry, the optical modes are 10Ag + 11Bg, seen in Raman spectra alone; and 12Au + 12Bu, seen in infrared spectra alone.", "The lines are at their harmonic, transverse frequencies. Stability away from Γ wasn't calculated. Only some are described one by one, mostly the strongest. Intensities are areas, averaged over directions and for a mole of the formula as it's written. A relative one has the largest as 100, and is null where symmetry forbids the line. Brackets give the direction of the field that is absorbed. Only the main shares of the kinetic energy are given. A line with no motion named may still stretch bonds.", "The remaining notes are on the crystal's structure and ground state.", "r²SCAN+U can choose the wrong magnetic order, or give one to a crystal that really has none.", "A U can give moments to a compound with one d electron that really has none, as it does the metal SrVO₃, and VO₂, whose ions really pair."], "caution": "Some of these results are doubtful; see the notes after them.", "structure": {"cell": {"a": 10.406, "b": 5.056, "c": 7.191, "beta": 112.79}, "sites": [["Ti", "4a", 0, 0, 0], ["Ti", "8f", 0.1324, 0.4899, 0.227], ["O", "4e", 0, 0.1877, 0.25], ["O", "8f", 0.0744, 0.3348, 0.942], ["O", "8f", 0.1849, 0.147, 0.6538]], "relaxed_in": "r²SCAN+U (U = 1.4 eV on Ti)", "starting_structure": "a measured one from the Crystallography Open Database"}, "values": {"infrared_active_lines": 24, "strongest_line_cm-1": null}, "ground_state": {"method": "r²SCAN+U", "program": "dft", "energy_above_hull_meV_per_atom": 5, "magnetic_order": "ferromagnetic", "kind_of_order_is_decided_in_this_method": false}, "notes_on_the_results": {"notes": ["Perturbation theory here doesn't take r²SCAN+U with spin, so the crystal was relaxed again in PBEsol+U, with a U of 4 eV on Ti. These results are for that crystal, and the structure that is given is the one from which it began. The new cell is 1.4% larger, and its gap on the k-mesh is 1.14 eV. In r²SCAN+U the gap is only 0.10 eV, under the 0.3 eV that we ask of an infrared spectrum. So the spectrum's numbers are only as calculated, and none but the number of lines counts as a value.", "The second strongest line, at 390 cm⁻¹, is 89% as strong as the strongest, so a small error could make them change places.", "The Born charges, as means over directions and each element's atoms, are 4.40 for Ti and −2.64 for O.", "The remaining notes are on the crystal's structure and ground state.", "The crystal lies 5 meV per atom above another structure of this formula, one from the Materials Project in space group C2/m.", "The magnetic order is undecided, since the lowest states are too close to rank with confidence."]}, "run_times": {"this_property": ["PBEsol+U single point, 4 runs (16 atoms, spin-polarised): from 6 s (30 k-points, light settings) to 20 s (60 k-points) on 4 vCPUs (AMD EPYC), summing to 48 s.", "PBEsol+U single point (16 atoms, 240 k-points, spin-polarised): 13 s on 16 vCPUs (AMD EPYC).", "PBEsol+U search for the lowest filling of the orbitals, 2 runs (16 atoms, 15 k-points, spin-polarised, light settings): 18 to 68 s each on 4 vCPUs (Intel Xeon).", "PBEsol+U relaxation (16 atoms, 108 k-points, spin-polarised, 8 steps): 40 s on 16 vCPUs (AMD EPYC).", "PBEsol+U single point with band energies, 3 runs (16 atoms, 240 k-points, spin-polarised): from 18 s (bands at 15 k-points) to 26 s (bands at 27 k-points) on 16 vCPUs (AMD EPYC), summing to 69 s.", "PBEsol+U DFPT Γ-point phonons, permittivity and Born charges with their ground state (16 atoms, 135 k-points, 240-point k-mesh for the field's response in a reduced basis, spin-polarised): 31 min on 16 vCPUs (AMD EPYC).", "Together these used 8.9 vCPU-hours."]}}